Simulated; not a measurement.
{"formula": "C2O2Cl2", "space_group": "Pbca", "property": "band gap", "method": {"name": "HSE06, without phonons or spin–orbit coupling, but for the values that name the coupling", "program": "dft", "known_error": "In our tests on crystals of molecules or rare-gas atoms, HSE06's gap was 2 to 4.6 eV narrower than our G₀W₀'s and 3.8 narrower than one measured band gap, though 0.3 above one edge of absorption."}, "values": {"band_gap_eV": 4.21, "gap_type": "direct", "valence_top_at": "Γ", "conduction_bottom_at": "Γ", "least_direct_gap_eV": 4.21, "band_gap_with_spin_orbit_eV": 4.2}, "structure": {"cell": {"a": 6.029, "b": 5.856, "c": 11.811}, "sites": [["C", "8c", 0.0213, 0.0684, 0.055], ["O", "8c", 0.1183, 0.2445, 0.0593], ["Cl", "8c", 0.0902, 0.0688, 0.8277]], "relaxed_in": "r²SCAN+rVV10", "starting_structure": "a calculated one from the Materials Cloud three-dimensional crystals database, as copied in the data set Massive Atomic Diversity"}, "ground_state": {"method": "r²SCAN+rVV10", "program": "dft", "energy_above_hull_meV_per_atom": 167, "band_gap_eV": 2.97, "magnetic_order": "none"}, "notes_on_the_results": {"notes": ["The gap with spin–orbit coupling is HSE06's, less the 0.01 eV that the coupling takes from the gap in r²SCAN on this structure."]}, "run_times": {"this_property": ["HSE06 single point with band energies (24 atoms, 24 k-points, bands at 4 k-points): 27 s on 16 vCPUs (AMD EPYC).", "r²SCAN single point (24 atoms, 24 k-points): 6 s on 4 vCPUs (AMD EPYC).", "r²SCAN single point (24 atoms, 100 k-points): 7 s on 16 vCPUs (AMD EPYC).", "r²SCAN single point with band energies (24 atoms, 24 k-points, bands at 56 k-points): 9 s on 16 vCPUs (AMD EPYC).", "r²SCAN single point with band energies (24 atoms, 24 k-points, bands at 4 k-points): 6 s on 4 vCPUs (AMD EPYC).", "r²SCAN+SOC single point with band energies (24 atoms, 24 k-points, with a search for the band edges over many further k-points): 18 s on 16 vCPUs (AMD EPYC).", "Together these used 17 vCPU-minutes.", "Of these, the runs added for a study of the band edges with spin–orbit coupling (methods run: r²SCAN, r²SCAN+SOC) used 9.9 vCPU-minutes.", "A calculation may also rest on runs that weren't added for it."]}}